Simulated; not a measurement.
{"series": "Core levels after adsorption of compounds of Hf on α-cristobalite SiO₂(101) with 4.9 single silanols per nm²", "what_changes": "the ligands", "about": "These values are gathered from the members' own records, and the series may have further members that aren't given here. A pair of members is compared in the methods that have both. The methods disagree on it if two put it in opposite orders, each by more than any stated margin, and it's otherwise too close to tell if one is within that margin. Signs are counted likewise. A percentage is null where the mean size is within the margin. Agreement between methods doesn't show that they're right.", "quantities": [{"quantity": "Hf 4f7/2 binding energy from the clean face's vacuum level, in eV", "methods_and_checks": ["Plane-wave PAW DFT in VASP 6.6.1, as the difference of total energies with and without a core hole, corrected on a surface for the hole's periodic images. Each functional takes the same structure, which r²SCAN+rVV10 in our DFT code relaxed, mostly from a learned potential's proposal. Each element's binding energies are tied to one measured line, so the functionals' agreement on their size shows little, and it's their changes between members that test them. The runs have a frozen core, and on our test molecules r²SCAN's 2p shifts of Al, Si, P and S were on average 6 to 7% larger than all-electron PySCF's, by up to 0.6 eV, and some metals' were off by as large a share or more. A small shift whose initial- and final-state parts nearly cancel can be off by a larger one. A member with unlike atoms of an element gives the sort that its note names. Unless the quantity names an element, that atom can be of another element from one member to the next, as the one that binds comes first. Outside metals each face has its own zero, its vacuum level, so a change of binding energy between faces includes that of their potentials, and spectra wouldn't show it as it stands. Members can differ in their site and coverage, and their own records have the known errors."], "members": [{"member": "HfF4", "note": "4f7/2 of Hf in HfF4, bonded to 4 F, and to 2 O of the surface; its sort is unchecked against measurements", "r²SCAN": 23.64, "HSE06": 23.69, "PBEsol": 23.22}, {"member": "HfCl4", "note": "4f7/2 of Hf in HfCl4, bonded to 4 Cl, and to 2 O of the surface; its sort is unchecked against measurements", "r²SCAN": 23.47, "HSE06": 23.49, "PBEsol": 23.01}, {"member": "HfBr4", "note": "4f7/2 of Hf in HfBr4, bonded to 4 Br, and to 2 O of the surface; its sort is unchecked against measurements", "r²SCAN": 23.12, "HSE06": 23.14, "PBEsol": 22.68}, {"member": "HfI4", "note": "4f7/2 of Hf in HfI4, bonded to 4 I, and to O of the surface; its sort is unchecked against measurements", "r²SCAN": 22.72, "HSE06": 22.78, "PBEsol": 22.35}, {"member": "Hf(OMe)4", "note": "4f7/2 of Hf in Hf(OMe)4, bonded to 4 O, and to 2 O of the surface; its sort is unchecked against measurements", "r²SCAN": 21.7, "HSE06": 21.73, "PBEsol": 21.34}, {"member": "HfCp2Cl2", "note": "4f7/2 of Hf in HfCp2Cl2 (which has no bond to the surface), bonded to 2 Cl and 10 C; its sort is unchecked against measurements", "r²SCAN": 22.28, "HSE06": 22.15, "PBEsol": 22.0}, {"member": "HfCp2Me2", "note": "4f7/2 of Hf in HfCp2Me2 (which has no bond to the surface), bonded to 12 C; its sort is unchecked against measurements", "r²SCAN": 20.74, "HSE06": 20.56, "PBEsol": 20.55}, {"member": "Hf(OEt)4", "note": "4f7/2 of Hf in Hf(OEt)4, bonded to 4 O, and to 2 O of the surface; its sort is unchecked against measurements", "r²SCAN": 21.72, "HSE06": 21.75, "PBEsol": 21.36}, {"member": "Hf(MeCp)2Me(OMe)", "note": "4f7/2 of Hf in Hf(MeCp)2Me(OMe) (which has no bond to the surface), bonded to O and 11 C; its sort is unchecked against measurements", "r²SCAN": 21.17, "HSE06": 21.03, "PBEsol": 20.93}, {"member": "HfCp(NMe2)3", "note": "4f7/2 of Hf in HfCp(NMe2)3 (which has no bond to the surface), bonded to 3 N and 5 C; its sort is unchecked against measurements", "r²SCAN": 21.22, "HSE06": 21.14, "PBEsol": 20.93}, {"member": "Hf(OiPr)4", "note": "4f7/2 of Hf in Hf(OiPr)4, bonded to 4 O, and to O of the surface; its sort is unchecked against measurements", "r²SCAN": 21.31, "HSE06": 21.34, "PBEsol": 20.98}, {"member": "Hf(NEtMe)4", "note": "4f7/2 of Hf in Hf(NEtMe)4 (which has no bond to the surface), bonded to 4 N; its own record has a doubt; its sort is unchecked against measurements", "r²SCAN": 20.37, "HSE06": 20.36, "PBEsol": 20.06}, {"member": "Hf(NEt2)4", "note": "4f7/2 of Hf in Hf(NEt2)4 (which has no bond to the surface), bonded to 4 N; its sort is unchecked against measurements", "r²SCAN": 20.65, "HSE06": 20.66, "PBEsol": 20.35}], "agreement": {"margin": 0.1, "all methods": {"on_each_member's_sign": {"agree": 13, "disagree": 0}, "on_each_pair's_order": {"agree": 73, "disagree": 0, "too_close_to_tell": 5}}, "HSE06 against r²SCAN": {"on_each_member's_sign": {"agree": 13, "disagree": 0}, "on_each_pair's_order": {"agree": 74, "disagree": 0, "too_close_to_tell": 4}, "mean_difference": -0.0223, "mean_absolute_difference_as_percent_of_the_mean_size": 0.3, "mean_absolute_difference_in_changes_between_members_as_percent_of_their_mean_size": 6.8}, "PBEsol against r²SCAN": {"on_each_member's_sign": {"agree": 13, "disagree": 0}, "on_each_pair's_order": {"agree": 73, "disagree": 0, "too_close_to_tell": 5}, "mean_difference": -0.335, "mean_absolute_difference_as_percent_of_the_mean_size": 1.5, "mean_absolute_difference_in_changes_between_members_as_percent_of_their_mean_size": 7.1}}}, {"quantity": "shift of the named atom's line from the free molecule's, in eV", "methods_and_checks": ["Plane-wave PAW DFT in VASP 6.6.1, as the difference of total energies with and without a core hole, corrected on a surface for the hole's periodic images. Each functional takes the same structure, which r²SCAN+rVV10 in our DFT code relaxed, mostly from a learned potential's proposal. Each element's binding energies are tied to one measured line, so the functionals' agreement on their size shows little, and it's their changes between members that test them. The runs have a frozen core, and on our test molecules r²SCAN's 2p shifts of Al, Si, P and S were on average 6 to 7% larger than all-electron PySCF's, by up to 0.6 eV, and some metals' were off by as large a share or more. A small shift whose initial- and final-state parts nearly cancel can be off by a larger one. A member with unlike atoms of an element gives the sort that its note names. Unless the quantity names an element, that atom can be of another element from one member to the next, as the one that binds comes first. Outside metals each face has its own zero, its vacuum level, so a change of binding energy between faces includes that of their potentials, and spectra wouldn't show it as it stands. Members can differ in their site and coverage, and their own records have the known errors."], "members": [{"member": "HfF4", "note": "4f7/2 of Hf in HfF4, bonded to 4 F, and to 2 O of the surface; counted from free HfF4's Hf bonded to 4 F; its sort is unchecked against measurements", "r²SCAN": -1.57, "HSE06": -1.59, "PBEsol": -1.63}, {"member": "HfCl4", "note": "4f7/2 of Hf in HfCl4, bonded to 4 Cl, and to 2 O of the surface; counted from free HfCl4's Hf bonded to 4 Cl; its sort is unchecked against measurements", "r²SCAN": -0.8, "HSE06": -0.78, "PBEsol": -0.88}, {"member": "HfBr4", "note": "4f7/2 of Hf in HfBr4, bonded to 4 Br, and to 2 O of the surface; counted from free HfBr4's Hf bonded to 4 Br; its sort is unchecked against measurements", "r²SCAN": -0.76, "HSE06": -0.73, "PBEsol": -0.82}, {"member": "HfI4", "note": "4f7/2 of Hf in HfI4, bonded to 4 I, and to O of the surface; counted from free HfI4's Hf bonded to 4 I; its sort is unchecked against measurements", "r²SCAN": -0.57, "HSE06": -0.56, "PBEsol": -0.6}, {"member": "Hf(OMe)4", "note": "4f7/2 of Hf in Hf(OMe)4, bonded to 4 O, and to 2 O of the surface; counted from free Hf(OMe)4's Hf bonded to 4 O; its sort is unchecked against measurements", "r²SCAN": 0.17, "HSE06": 0.18, "PBEsol": 0.14}, {"member": "HfCp2Cl2", "note": "4f7/2 of Hf in HfCp2Cl2 (which has no bond to the surface), bonded to 2 Cl and 10 C; counted from free HfCp2Cl2's Hf bonded to 2 Cl and 10 C; its sort is unchecked against measurements", "r²SCAN": 0.07, "HSE06": 0.07, "PBEsol": 0.05}, {"member": "HfCp2Me2", "note": "4f7/2 of Hf in HfCp2Me2 (which has no bond to the surface), bonded to 12 C; counted from free HfCp2Me2's Hf bonded to 12 C; its sort is unchecked against measurements", "r²SCAN": -0.22, "HSE06": -0.23, "PBEsol": -0.25}, {"member": "Hf(OEt)4", "note": "4f7/2 of Hf in Hf(OEt)4, bonded to 4 O, and to 2 O of the surface; counted from free Hf(OEt)4's Hf bonded to 4 O; its sort is unchecked against measurements", "r²SCAN": 0.37, "HSE06": 0.38, "PBEsol": 0.33}, {"member": "Hf(MeCp)2Me(OMe)", "note": "4f7/2 of Hf in Hf(MeCp)2Me(OMe) (which has no bond to the surface), bonded to O and 11 C; counted from free Hf(MeCp)2Me(OMe)'s Hf bonded to O and 11 C; its sort is unchecked against measurements", "r²SCAN": 0.34, "HSE06": 0.34, "PBEsol": 0.31}, {"member": "HfCp(NMe2)3", "note": "4f7/2 of Hf in HfCp(NMe2)3 (which has no bond to the surface), bonded to 3 N and 5 C; counted from free HfCp(NMe2)3's Hf bonded to 3 N and 5 C; its sort is unchecked against measurements", "r²SCAN": 0.77, "HSE06": 0.76, "PBEsol": 0.75}, {"member": "Hf(OiPr)4", "note": "4f7/2 of Hf in Hf(OiPr)4, bonded to 4 O, and to O of the surface; counted from free Hf(OiPr)4's Hf bonded to 4 O; its sort is unchecked against measurements", "r²SCAN": 0.1, "HSE06": 0.11, "PBEsol": 0.08}, {"member": "Hf(NEtMe)4", "note": "4f7/2 of Hf in Hf(NEtMe)4 (which has no bond to the surface), bonded to 4 N; counted from free Hf(NEtMe)4's Hf bonded to 4 N; its own record has a doubt; its sort is unchecked against measurements", "r²SCAN": 0.23, "HSE06": 0.23, "PBEsol": 0.2}, {"member": "Hf(NEt2)4", "note": "4f7/2 of Hf in Hf(NEt2)4 (which has no bond to the surface), bonded to 4 N; counted from free Hf(NEt2)4's Hf bonded to 4 N; its sort is unchecked against measurements", "r²SCAN": 0.6, "HSE06": 0.61, "PBEsol": 0.57}], "agreement": {"margin": 0.1, "all methods": {"on_each_member's_sign": {"agree": 11, "disagree": 0, "too_close_to_tell": 2}, "on_each_pair's_order": {"agree": 72, "disagree": 0, "too_close_to_tell": 6}}, "HSE06 against r²SCAN": {"on_each_member's_sign": {"agree": 11, "disagree": 0, "too_close_to_tell": 2}, "on_each_pair's_order": {"agree": 72, "disagree": 0, "too_close_to_tell": 6}, "mean_difference": 0.00462, "mean_absolute_difference_as_percent_of_the_mean_size": 2.1, "mean_absolute_difference_in_changes_between_members_as_percent_of_their_mean_size": 2.0}, "PBEsol against r²SCAN": {"on_each_member's_sign": {"agree": 11, "disagree": 0, "too_close_to_tell": 2}, "on_each_pair's_order": {"agree": 72, "disagree": 0, "too_close_to_tell": 6}, "mean_difference": -0.0369, "mean_absolute_difference_as_percent_of_the_mean_size": 7.3, "mean_absolute_difference_in_changes_between_members_as_percent_of_their_mean_size": 2.6}}}, {"quantity": "shift from the substrate's own line, of a surface atom that the species has changed, in eV", "methods_and_checks": ["Plane-wave PAW DFT in VASP 6.6.1, as the difference of total energies with and without a core hole, corrected on a surface for the hole's periodic images. Each functional takes the same structure, which r²SCAN+rVV10 in our DFT code relaxed, mostly from a learned potential's proposal. Each element's binding energies are tied to one measured line, so the functionals' agreement on their size shows little, and it's their changes between members that test them. The runs have a frozen core, and on our test molecules r²SCAN's 2p shifts of Al, Si, P and S were on average 6 to 7% larger than all-electron PySCF's, by up to 0.6 eV, and some metals' were off by as large a share or more. A small shift whose initial- and final-state parts nearly cancel can be off by a larger one. A member with unlike atoms of an element gives the sort that its note names. Unless the quantity names an element, that atom can be of another element from one member to the next, as the one that binds comes first. Outside metals each face has its own zero, its vacuum level, so a change of binding energy between faces includes that of their potentials, and spectra wouldn't show it as it stands. Members can differ in their site and coverage, and their own records have the known errors."], "members": [{"member": "HfF4", "note": "1s of surface O bonded to H and Si, and to Hf of the species; its sort is unchecked against measurements", "r²SCAN": 1.73, "HSE06": 1.75, "PBEsol": 1.66}, {"member": "HfCl4", "note": "1s of surface O bonded to H and Si, and to Hf of the species; its sort is unchecked against measurements", "r²SCAN": 2.0, "HSE06": 2.02, "PBEsol": 1.91}, {"member": "HfBr4", "note": "1s of surface O bonded to H and Si, and to Hf of the species; the mean of 1 at 1.04 and 1 at 1.38 in r²SCAN; its sort is unchecked against measurements", "r²SCAN": 1.21, "HSE06": 1.23, "PBEsol": 1.1}, {"member": "HfI4", "note": "1s of surface O bonded to H and Si, and to Hf of the species; its sort is unchecked against measurements", "r²SCAN": 1.15, "HSE06": 1.19, "PBEsol": 1.06}, {"member": "Hf(OMe)4", "note": "1s of surface O bonded to H and Si, and to Hf of the species; its sort is unchecked against measurements", "r²SCAN": 1.23, "HSE06": 1.25, "PBEsol": 1.13}, {"member": "Hf(OEt)4", "note": "1s of surface O bonded to H and Si, and to Hf of the species; the mean of 1 at 0.09 and 1 at 1.29 in r²SCAN; its sort is unchecked against measurements", "r²SCAN": 0.69, "HSE06": 0.71, "PBEsol": 0.63}, {"member": "Hf(OiPr)4", "note": "1s of surface O bonded to H and Si, and to Hf of the species; its sort is unchecked against measurements", "r²SCAN": 0.86, "HSE06": 0.9, "PBEsol": 0.79}], "agreement": {"margin": 0.1, "all methods": {"on_each_member's_sign": {"agree": 7, "disagree": 0}, "on_each_pair's_order": {"agree": 18, "disagree": 0, "too_close_to_tell": 3}}, "HSE06 against r²SCAN": {"on_each_member's_sign": {"agree": 7, "disagree": 0}, "on_each_pair's_order": {"agree": 18, "disagree": 0, "too_close_to_tell": 3}, "mean_difference": 0.0257, "mean_absolute_difference_as_percent_of_the_mean_size": 2.0, "mean_absolute_difference_in_changes_between_members_as_percent_of_their_mean_size": 1.7}, "PBEsol against r²SCAN": {"on_each_member's_sign": {"agree": 7, "disagree": 0}, "on_each_pair's_order": {"agree": 18, "disagree": 0, "too_close_to_tell": 3}, "mean_difference": -0.0843, "mean_absolute_difference_as_percent_of_the_mean_size": 6.7, "mean_absolute_difference_in_changes_between_members_as_percent_of_their_mean_size": 4.0}}}, {"quantity": "Cl 2p3/2 binding energy from the clean face's vacuum level, in eV", "methods_and_checks": ["Plane-wave PAW DFT in VASP 6.6.1, as the difference of total energies with and without a core hole, corrected on a surface for the hole's periodic images. Each functional takes the same structure, which r²SCAN+rVV10 in our DFT code relaxed, mostly from a learned potential's proposal. Each element's binding energies are tied to one measured line, so the functionals' agreement on their size shows little, and it's their changes between members that test them. The runs have a frozen core, and on our test molecules r²SCAN's 2p shifts of Al, Si, P and S were on average 6 to 7% larger than all-electron PySCF's, by up to 0.6 eV, and some metals' were off by as large a share or more. A small shift whose initial- and final-state parts nearly cancel can be off by a larger one. A member with unlike atoms of an element gives the sort that its note names. Unless the quantity names an element, that atom can be of another element from one member to the next, as the one that binds comes first. Outside metals each face has its own zero, its vacuum level, so a change of binding energy between faces includes that of their potentials, and spectra wouldn't show it as it stands. Members can differ in their site and coverage, and their own records have the known errors."], "members": [{"member": "HfCl4", "note": "2p3/2 of Cl in HfCl4, bonded to Hf; the mean of 2 at 204.42 and 2 at 204.84 in r²SCAN; its sort is unchecked against measurements", "r²SCAN": 204.63, "HSE06": 204.63, "PBEsol": 204.63}, {"member": "HfCp2Cl2", "note": "2p3/2 of Cl in HfCp2Cl2 (which has no bond to the surface), bonded to Hf; its sort is unchecked against measurements", "r²SCAN": 204.27, "HSE06": 204.25, "PBEsol": 204.34}], "agreement": {"margin": 0.1, "all methods": {"on_each_member's_sign": {"agree": 2, "disagree": 0}, "on_each_pair's_order": {"agree": 1, "disagree": 0}}, "HSE06 against r²SCAN": {"on_each_member's_sign": {"agree": 2, "disagree": 0}, "on_each_pair's_order": {"agree": 1, "disagree": 0}, "mean_difference": -0.01, "mean_absolute_difference_as_percent_of_the_mean_size": 0.0, "mean_absolute_difference_in_changes_between_members_as_percent_of_their_mean_size": 5.6}, "PBEsol against r²SCAN": {"on_each_member's_sign": {"agree": 2, "disagree": 0}, "on_each_pair's_order": {"agree": 1, "disagree": 0}, "mean_difference": 0.035, "mean_absolute_difference_as_percent_of_the_mean_size": 0.0, "mean_absolute_difference_in_changes_between_members_as_percent_of_their_mean_size": 19.4}}}, {"quantity": "O 1s binding energy from the clean face's vacuum level, in eV", "methods_and_checks": ["Plane-wave PAW DFT in VASP 6.6.1, as the difference of total energies with and without a core hole, corrected on a surface for the hole's periodic images. Each functional takes the same structure, which r²SCAN+rVV10 in our DFT code relaxed, mostly from a learned potential's proposal. Each element's binding energies are tied to one measured line, so the functionals' agreement on their size shows little, and it's their changes between members that test them. The runs have a frozen core, and on our test molecules r²SCAN's 2p shifts of Al, Si, P and S were on average 6 to 7% larger than all-electron PySCF's, by up to 0.6 eV, and some metals' were off by as large a share or more. A small shift whose initial- and final-state parts nearly cancel can be off by a larger one. A member with unlike atoms of an element gives the sort that its note names. Unless the quantity names an element, that atom can be of another element from one member to the next, as the one that binds comes first. Outside metals each face has its own zero, its vacuum level, so a change of binding energy between faces includes that of their potentials, and spectra wouldn't show it as it stands. Members can differ in their site and coverage, and their own records have the known errors."], "members": [{"member": "Hf(OMe)4", "note": "1s of O in Hf(OMe)4, bonded to C and Hf; its sort is unchecked against measurements", "r²SCAN": 536.63, "HSE06": 536.6, "PBEsol": 536.74}, {"member": "Hf(OEt)4", "note": "1s of O in Hf(OEt)4, bonded to C and Hf; its sort is unchecked against measurements", "r²SCAN": 536.44, "HSE06": 536.41, "PBEsol": 536.55}, {"member": "Hf(MeCp)2Me(OMe)", "note": "1s of O in Hf(MeCp)2Me(OMe) (which has no bond to the surface), bonded to C and Hf; its sort is unchecked against measurements", "r²SCAN": 536.83, "HSE06": 536.75, "PBEsol": 536.97}, {"member": "Hf(OiPr)4", "note": "1s of O in Hf(OiPr)4, bonded to C and Hf; its sort is unchecked against measurements", "r²SCAN": 536.21, "HSE06": 536.17, "PBEsol": 536.32}], "agreement": {"margin": 0.1, "all methods": {"on_each_member's_sign": {"agree": 4, "disagree": 0}, "on_each_pair's_order": {"agree": 6, "disagree": 0}}, "HSE06 against r²SCAN": {"on_each_member's_sign": {"agree": 4, "disagree": 0}, "on_each_pair's_order": {"agree": 6, "disagree": 0}, "mean_difference": -0.045, "mean_absolute_difference_as_percent_of_the_mean_size": 0.0, "mean_absolute_difference_in_changes_between_members_as_percent_of_their_mean_size": 7.8}, "PBEsol against r²SCAN": {"on_each_member's_sign": {"agree": 4, "disagree": 0}, "on_each_pair's_order": {"agree": 6, "disagree": 0}, "mean_difference": 0.117, "mean_absolute_difference_as_percent_of_the_mean_size": 0.0, "mean_absolute_difference_in_changes_between_members_as_percent_of_their_mean_size": 4.4}}}, {"quantity": "C 1s binding energy from the clean face's vacuum level, in eV", "methods_and_checks": ["Plane-wave PAW DFT in VASP 6.6.1, as the difference of total energies with and without a core hole, corrected on a surface for the hole's periodic images. Each functional takes the same structure, which r²SCAN+rVV10 in our DFT code relaxed, mostly from a learned potential's proposal. Each element's binding energies are tied to one measured line, so the functionals' agreement on their size shows little, and it's their changes between members that test them. The runs have a frozen core, and on our test molecules r²SCAN's 2p shifts of Al, Si, P and S were on average 6 to 7% larger than all-electron PySCF's, by up to 0.6 eV, and some metals' were off by as large a share or more. A small shift whose initial- and final-state parts nearly cancel can be off by a larger one. A member with unlike atoms of an element gives the sort that its note names. Unless the quantity names an element, that atom can be of another element from one member to the next, as the one that binds comes first. Outside metals each face has its own zero, its vacuum level, so a change of binding energy between faces includes that of their potentials, and spectra wouldn't show it as it stands. Members can differ in their site and coverage, and their own records have the known errors."], "members": [{"member": "Hf(OMe)4", "note": "1s of C in Hf(OMe)4, bonded to 3 H and O; its sort is unchecked against measurements", "r²SCAN": 291.4, "HSE06": 291.41, "PBEsol": 291.32}, {"member": "HfCp2Cl2", "note": "1s of C in HfCp2Cl2 (which has no bond to the surface), bonded to H, 2 C and Hf; its sort is unchecked against measurements", "r²SCAN": 290.51, "HSE06": 290.58, "PBEsol": 290.57}, {"member": "HfCp2Me2", "note": "1s of C in HfCp2Me2 (which has no bond to the surface), bonded to H, 2 C and Hf; its sort is unchecked against measurements", "r²SCAN": 289.77, "HSE06": 289.83, "PBEsol": 289.82}, {"member": "Hf(OEt)4", "note": "1s of C in Hf(OEt)4, bonded to 2 H, O and C; its sort is unchecked against measurements", "r²SCAN": 291.56, "HSE06": 291.59, "PBEsol": 291.55}, {"member": "Hf(MeCp)2Me(OMe)", "note": "1s of C in Hf(MeCp)2Me(OMe) (which has no bond to the surface), bonded to H, 2 C and Hf; its sort is unchecked against measurements", "r²SCAN": 289.99, "HSE06": 290.06, "PBEsol": 290.04}, {"member": "HfCp(NMe2)3", "note": "1s of C in HfCp(NMe2)3 (which has no bond to the surface), bonded to H, 2 C and Hf; its sort is unchecked against measurements", "r²SCAN": 290.3, "HSE06": 290.4, "PBEsol": 290.33}, {"member": "Hf(OiPr)4", "note": "1s of C in Hf(OiPr)4, bonded to H, O and 2 C; its sort is unchecked against measurements", "r²SCAN": 291.61, "HSE06": 291.67, "PBEsol": 291.64}, {"member": "Hf(NEtMe)4", "note": "1s of C in Hf(NEtMe)4 (which has no bond to the surface), bonded to 3 H and N; its own record has a doubt; its sort is unchecked against measurements", "r²SCAN": 290.82, "HSE06": 290.84, "PBEsol": 290.77}, {"member": "Hf(NEt2)4", "note": "1s of C in Hf(NEt2)4 (which has no bond to the surface), bonded to 2 H, N and C; its sort is unchecked against measurements", "r²SCAN": 291.0, "HSE06": 291.05, "PBEsol": 290.99}], "agreement": {"margin": 0.1, "all methods": {"on_each_member's_sign": {"agree": 9, "disagree": 0}, "on_each_pair's_order": {"agree": 35, "disagree": 0, "too_close_to_tell": 1}}, "HSE06 against r²SCAN": {"on_each_member's_sign": {"agree": 9, "disagree": 0}, "on_each_pair's_order": {"agree": 35, "disagree": 0, "too_close_to_tell": 1}, "mean_difference": 0.0522, "mean_absolute_difference_as_percent_of_the_mean_size": 0.0, "mean_absolute_difference_in_changes_between_members_as_percent_of_their_mean_size": 4.1}, "PBEsol against r²SCAN": {"on_each_member's_sign": {"agree": 9, "disagree": 0}, "on_each_pair's_order": {"agree": 35, "disagree": 0, "too_close_to_tell": 1}, "mean_difference": 0.00778, "mean_absolute_difference_as_percent_of_the_mean_size": 0.0, "mean_absolute_difference_in_changes_between_members_as_percent_of_their_mean_size": 6.9}}}, {"quantity": "N 1s binding energy from the clean face's vacuum level, in eV", "methods_and_checks": ["Plane-wave PAW DFT in VASP 6.6.1, as the difference of total energies with and without a core hole, corrected on a surface for the hole's periodic images. Each functional takes the same structure, which r²SCAN+rVV10 in our DFT code relaxed, mostly from a learned potential's proposal. Each element's binding energies are tied to one measured line, so the functionals' agreement on their size shows little, and it's their changes between members that test them. The runs have a frozen core, and on our test molecules r²SCAN's 2p shifts of Al, Si, P and S were on average 6 to 7% larger than all-electron PySCF's, by up to 0.6 eV, and some metals' were off by as large a share or more. A small shift whose initial- and final-state parts nearly cancel can be off by a larger one. A member with unlike atoms of an element gives the sort that its note names. Unless the quantity names an element, that atom can be of another element from one member to the next, as the one that binds comes first. Outside metals each face has its own zero, its vacuum level, so a change of binding energy between faces includes that of their potentials, and spectra wouldn't show it as it stands. Members can differ in their site and coverage, and their own records have the known errors."], "members": [{"member": "HfCp(NMe2)3", "note": "1s of N in HfCp(NMe2)3 (which has no bond to the surface), bonded to 2 C and Hf; its sort is unchecked against measurements", "r²SCAN": 403.62, "HSE06": 403.66, "PBEsol": 403.79}, {"member": "Hf(NEtMe)4", "note": "1s of N in Hf(NEtMe)4 (which has no bond to the surface), bonded to 2 C and Hf; its own record has a doubt; its sort is unchecked against measurements", "r²SCAN": 402.96, "HSE06": 403.0, "PBEsol": 403.11}, {"member": "Hf(NEt2)4", "note": "1s of N in Hf(NEt2)4 (which has no bond to the surface), bonded to 2 C and Hf; its sort is unchecked against measurements", "r²SCAN": 402.83, "HSE06": 402.88, "PBEsol": 402.99}], "agreement": {"margin": 0.1, "all methods": {"on_each_member's_sign": {"agree": 3, "disagree": 0}, "on_each_pair's_order": {"agree": 3, "disagree": 0}}, "HSE06 against r²SCAN": {"on_each_member's_sign": {"agree": 3, "disagree": 0}, "on_each_pair's_order": {"agree": 3, "disagree": 0}, "mean_difference": 0.0433, "mean_absolute_difference_as_percent_of_the_mean_size": 0.0, "mean_absolute_difference_in_changes_between_members_as_percent_of_their_mean_size": 1.3}, "PBEsol against r²SCAN": {"on_each_member's_sign": {"agree": 3, "disagree": 0}, "on_each_pair's_order": {"agree": 3, "disagree": 0}, "mean_difference": 0.16, "mean_absolute_difference_as_percent_of_the_mean_size": 0.0, "mean_absolute_difference_in_changes_between_members_as_percent_of_their_mean_size": 2.5}}}]}